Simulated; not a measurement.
{"formula": "Na2GeS3", "space_group": "P2_1/c", "property": "dielectric response", "method": {"name": "r²SCAN perturbation theory, at 0 K", "program": "dft", "known_error": "In our tests against measurements, in r²SCAN, electronic permittivities of main-group and closed-shell compounds were typically 4% too high (65 crystals), and static ones under 20 were 4% off (85, mostly measured at room temperature)."}, "notes": ["The indices and the reflectance, at normal incidence, hold well below the gap and above the vibrations, and the polarisability is by Clausius and Mossotti's relation. A single permittivity is a mean over directions, and the single index and the reflectance follow from the mean electronic permittivity. The principal indices are listed lowest first, and the birefringence is their spread.", "Tensors have x along a and y in the plane of a and b, and a Born tensor is that of the atom at its site's listed position, with a row for each direction of the field. An element's sites are numbered in the structure's order.", "The listed frequencies are harmonic, at Γ and transverse, with each degenerate set given once. Stability away from Γ wasn't calculated.", "The remaining notes are on the crystal's structure and ground state.", "The gap in r²SCAN is typically 20 to 30% too narrow, by our tests."], "caution": "The crystal's structure or ground state is in some doubt; see the notes after the results.", "structure": {"cell": {"a": 6.878, "b": 15.345, "c": 5.821, "beta": 113.61}, "sites": [["Na", "4e", 0.0499, 0.1671, 0.0155], ["Na", "4e", 0.2804, 0.5312, 0.1645], ["Ge", "4e", 0.4503, 0.1708, 0.6468], ["S", "4e", 0.115, 0.1435, 0.5485], ["S", "4e", 0.326, 0.5671, 0.6717], ["S", "4e", 0.4805, 0.6925, 0.1996]], "relaxed_in": "r²SCAN", "starting_structure": "a calculated one from the Materials Project"}, "values": {"static_permittivity": 8.19, "electronic_permittivity": 3.94, "ionic_permittivity": 4.25, "refractive_index": 1.99, "principal_refractive_indices": [1.944, 1.978, 2.034], "birefringence": 0.089, "reflectance_below_the_gap": 0.109, "electronic_polarisability_Å3_per_formula_unit": 16.6, "static_permittivity_tensor": [[7.98, 0, -0.01], [0, 8.23, 0], [-0.01, 0, 8.36]], "electronic_permittivity_tensor": [[3.89, 0, -0.16], [0, 3.91, 0], [-0.16, 0, 4.03]], "born_charges_e": [{"site": "Na1", "mean": 1.1, "tensor": [[1.2, 0.16, 0.05], [0.04, 0.91, 0.01], [0.11, 0.11, 1.2]]}, {"site": "Na2", "mean": 1.19, "tensor": [[1.08, -0.15, 0.01], [-0.09, 1.45, -0.03], [-0.03, -0.12, 1.05]]}, {"site": "Ge", "mean": 2.65, "tensor": [[2.6, -0.43, -0.27], [0.21, 2.67, -0.52], [-0.24, 0.48, 2.68]]}, {"site": "S1", "mean": -1.61, "tensor": [[-2.06, -0.25, -0.17], [-0.32, -1.39, -0.03], [-0.19, -0.2, -1.37]]}, {"site": "S2", "mean": -1.7, "tensor": [[-1.54, -0.34, -0.14], [-0.31, -1.89, -0.44], [-0.14, -0.25, -1.67]]}, {"site": "S3", "mean": -1.64, "tensor": [[-1.29, 0.09, 0.53], [0.07, -1.75, -0.42], [0.49, -0.72, -1.88]]}], "infrared_active_frequencies_cm-1": [35, 75, 76, 88, 96, 100, 101, 111, 118, 120, 137, 137, 142, 163, 164, 167, 172, 174, 179, 189, 190, 197, 210, 217, 237, 319, 363, 366, 382, 393, 408, 418, 428], "permittivity_that_each_adds": [0.32, 0.47, 0.05, 0.22, 0.1, 0.02, 0.2, 0.23, 0.07, 0.0, 0.01, 0.09, 0.0, 0.09, 0.01, 0.02, 0.0, 0.0, 0.17, 0.63, 0.34, 0.24, 0.14, 0.11, 0.06, 0.13, 0.11, 0.01, 0.01, 0.18, 0.1, 0.02, 0.09], "other_optical_frequencies_cm-1": [31, 41, 47, 61, 89, 95, 98, 99, 105, 112, 118, 120, 130, 135, 139, 142, 151, 166, 172, 173, 180, 181, 185, 189, 203, 215, 222, 231, 318, 362, 365, 382, 410, 414, 423, 429], "highest_polar_longitudinal_frequency_cm-1": 453}, "ground_state": {"method": "r²SCAN", "program": "dft", "energy_above_hull_meV_per_atom": 0, "magnetic_order": "none"}, "notes_on_the_results": {"notes": ["Of the 4.25 that the ions add to the mean permittivity, 0.63 comes from the vibration at 189 cm⁻¹ (kinetic energy 51% S, 28% Ge and 21% Na) and 0.47 from that at 75 cm⁻¹ (58% S and 34% Na). The lowest vibration that adds 0.1 or more is at 35 cm⁻¹ (44% Na, 42% S and 14% Ge), and adds 0.32. The polar vibrations' mean frequency, weighted by what each adds and taken over inverse squares, is 92 cm⁻¹.", "The lowest optical vibration's kinetic energy is 51% S, 36% Ge and 13% Na, and the highest one's 61% S and 38% Ge.", "The structure's symmetry forbids piezoelectricity.", "The remaining notes are on the crystal's structure and ground state.", "Learned potentials relaxed some other structures of this formula and put them higher, and DFT didn't calculate them, so one may still be lower."]}, "run_times": {"this_property": ["r²SCAN DFPT Γ-point phonons, permittivity and Born charges with their ground state (24 atoms, 20 k-points, further k-points of its own for the field's response): 99 s on 16 vCPUs (Intel Xeon)."]}}